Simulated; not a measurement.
{"material": "amorphous Ti₀.₆Be₀.₄O₁.₆ on monolayer WS₂", "family": "amorphous insulators on monolayer channels", "design": {"channel": "WS2", "host": "Ti", "guest": "Be", "share": 0.4, "nitrogen": 0}, "what": "one periodic stack of amorphous Ti₀.₆Be₀.₄O₁.₆ and monolayer WS₂, with two interfaces", "formula": "Be20Ti30W12H8O84S24", "method": "A stack is periodic, with one perfect trigonal prismatic sheet of 12 formula units between the two faces of a film of the insulator. The film was melted and quenched alone by the learned potential PET-MAD, with every mass set to 25 u, and four hydrogens on each face, which extra anions balance (two H₂O in an oxide). Restraints kept it within 21 Å, the anions apart, and each hydrogen on an anion near its face. That potential, with D3's dispersion, laid the sheet on the film and set the stack's height. Then r²SCAN+rVV10 relaxed its atoms for up to about eight steps at Γ, and r²SCAN at one other k-point lined up the sheet and the film's middle by the potentials at their atoms. The insulator's edges are medians over 6 cells of the glass alone, which PET-MAD quenched and r²SCAN relaxed. They are from PBE0 with 1/ε∞ of exact exchange, in one snapshot of PET-MAD's zero-point and 300 K vibrations. The sheet is cut from the 2H crystal, as r²SCAN+rVV10 relaxes that. Its edges are the free sheet's in HSE06, each moved as spin–orbit coupling moves r²SCAN's. The code is our DFT code, but for the crystal, the spin–orbit shifts and the glass's ε∞, which are VASP's.", "check_against_measurements": {"summary": "This method failed its check, against 20 barriers for holes by photoemission on MoS₂ and WS₂ of one or more layers. A change of insulator was 1.31 eV off (root mean square), where 0.5 was allowed and predicting no change gives 1.28. The values were 1.0 eV off, and the worst, one each of TiO₂ and ZnO, 2.5 eV. Three changes of channel on silica were 0.95 eV off, against 0.57. Six conduction edges by internal photoemission were from 0.4 eV too low to 1.4 eV too high. These figures are from before hydrogen was tethered to the anions in the melt. The channel's gap, which the barrier for electrons subtracts, is unchecked, as are the density, the permittivity and the bonds.", "properties": {}}, "caveats": ["The barriers rest on the dipoles of the film's faces, which the potential and the assumed amount of hydrogen set, and the standard errors leave that out. The potential feels no long-range field, and nothing keeps a film unpolarised. So a stack's barriers are for the film's middle, between faces whose own can differ by 2 eV. An insulator that is grown on a sheet may meet it quite differently, and its screening of the sheet's gap isn't included.", "A stack has a gap if r²SCAN gives it over 0.3 eV at its one k-point. The others are averaged in, and the mean is unsound if they are the majority.", "By our own rule, a cell is partly crystallised if its cations' strongest Bragg peak is over half a perfect crystal's. Glassy ones have 0.15 to 0.4 of it, and some lie between.", "The hybrid's gaps of these glasses can miss those of real films by about 2 eV either way. Silica's is 9.9 eV against a measured 8.9 (Afanas'ev and Stesmans, 2000).", "The quick quench leaves defects in some films, such as molecules of water, or silicon with under four anions."], "this_stack": {"electron_barrier_ev": 0.427, "hole_barrier_ev": 2.535, "r2scan_gap_at_one_k_point_ev": 1.79}, "mean_of_all_stacks": {"electron_barrier_ev": 0.59, "hole_barrier_ev": 2.372, "percent_with_a_gap": 100.0}, "partly_crystallised": false, "strongest_bragg_peak_of_the_cations": 0.166, "closest_pair_across_without_hydrogen": {"atoms": "S–O", "angstrom": 2.92}, "hydrogens_on_no_anion": 0, "oxygens_with_two_or_more_hydrogens": 1, "quench_ps": 14.4, "structure_from_learned_potential": {"lattice_angstrom": [[10.97, 0.0, 0.0], [-5.485, 9.5, 0.0], [0.0, 0.0, 24.183]], "sites_fractional": [["W", 0.1657, 0.6661, 0.0583], ["S", 0.8327, 0.3328, 0.9931], ["S", 0.8337, 0.3347, 0.12], ["W", 0.3329, 0.9999, 0.0587], ["S", 0.9994, 0.6681, 0.9937], ["S", 0.9987, 0.6655, 0.1231], ["W", 0.1654, 0.1666, 0.0592], ["S", 0.8301, 0.8309, 0.9959], ["S", 0.8321, 0.8332, 0.1243], ["W", 0.3321, 0.4999, 0.0586], ["S", 0.9986, 0.1645, 0.9945], ["S", 0.9984, 0.1678, 0.1233], ["W", 0.4989, 0.8329, 0.0587], ["S", 0.1663, 0.4999, 0.9932], ["S", 0.1644, 0.4989, 0.1228], ["W", 0.4987, 0.3328, 0.0585], ["S", 0.1651, 0.9995, 0.9951], ["S", 0.1657, 0.0001, 0.1235], ["W", 0.664, 0.6649, 0.0597], ["S", 0.3311, 0.3324, 0.9941], ["S", 0.3321, 0.3333, 0.1233], ["W", 0.8315, 0.9992, 0.0593], ["S", 0.4994, 0.6664, 0.9942], ["S", 0.4976, 0.6664, 0.1238], ["W", 0.6648, 0.1655, 0.0577], ["S", 0.3328, 0.8334, 0.9939], ["S", 0.3321, 0.8332, 0.1232], ["W", 0.8322, 0.5011, 0.0576], ["S", 0.4985, 0.1663, 0.9935], ["S", 0.5002, 0.1668, 0.1229], ["W", 0.9983, 0.8322, 0.0594], ["S", 0.6645, 0.5004, 0.9938], ["S", 0.6657, 0.4983, 0.1233], ["W", 0.0005, 0.3334, 0.0575], ["S", 0.6663, 0.999, 0.9939], ["S", 0.6655, 0.0011, 0.1232], ["O", 0.3276, 0.8803, 0.57], ["Be", 0.1339, 0.0485, 0.6401], ["Ti", 0.2932, 0.4144, 0.3866], ["O", 0.703, 0.9416, 0.8419], ["Ti", 0.8338, 0.1873, 0.4516], ["Be", 0.0332, 0.1056, 0.3968], ["Be", 0.5921, 0.4969, 0.3453], ["Ti", 0.0703, 0.6685, 0.7664], ["Be", 0.6004, 0.7241, 0.3892], ["Ti", 0.622, 0.964, 0.7812], ["O", 0.9926, 0.3164, 0.489], ["O", 0.4933, 0.3755, 0.6504], ["O", 0.068, 0.0941, 0.46], ["O", 0.464, 0.2599, 0.4319], ["O", 0.5155, 0.3649, 0.5343], ["O", 0.1037, 0.103, 0.2673], ["O", 0.0338, 0.299, 0.2813], ["O", 0.5439, 0.1704, 0.6083], ["Ti", 0.3397, 0.3216, 0.5186], ["O", 0.2926, 0.3767, 0.5781], ["O", 0.1766, 0.4583, 0.6578], ["O", 0.154, 0.1947, 0.6667], ["O", 0.2356, 0.6532, 0.7691], ["O", 0.7243, 0.6037, 0.562], ["Be", 0.3756, 0.7802, 0.744], ["O", 0.4297, 0.8657, 0.3197], ["O", 0.7654, 0.4892, 0.6464], ["O", 0.9541, 0.9603, 0.3585], ["O", 0.4838, 0.969, 0.4143], ["O", 0.1974, 0.7567, 0.3849], ["O", 0.8993, 0.3736, 0.3341], ["O", 0.4984, 0.1181, 0.5004], ["O", 0.5193, 0.3001, 0.8231], ["Ti", 0.9967, 0.4767, 0.5049], ["Be", 0.4772, 0.2749, 0.365], ["Be", 0.1098, 0.2255, 0.3021], ["Ti", 0.392, 0.0543, 0.4305], ["O", 0.0318, 0.9494, 0.6932], ["O", 0.5407, 0.541, 0.819], ["O", 0.7224, 0.3853, 0.7422], ["O", 0.3142, 0.6503, 0.5809], ["O", 0.0662, 0.7839, 0.8176], ["Ti", 0.163, 0.4514, 0.7664], ["O", 0.404, 0.1098, 0.3499], ["Be", 0.3147, 0.7384, 0.5299], ["Ti", 0.8371, 0.9031, 0.5955], ["O", 0.8957, 0.1352, 0.392], ["O", 0.9143, 0.825, 0.2756], ["O", 0.4884, 0.6129, 0.6512], ["Ti", 0.4703, 0.7676, 0.6298], ["Ti", 0.8711, 0.7547, 0.3539], ["O", 0.0099, 0.2658, 0.7376], ["O", 0.3398, 0.4504, 0.4623], ["Be", 0.9512, 0.9816, 0.2882], ["O", 0.2739, 0.0655, 0.7894], ["Ti", 0.09, 0.7319, 0.4462], ["O", 0.9318, 0.7723, 0.429], ["O", 0.3297, 0.4443, 0.7358], ["Ti", 0.2964, 0.6967, 0.3476], ["O", 0.4314, 0.4032, 0.3473], ["Ti", 0.6387, 0.8522, 0.4992], ["O", 0.6409, 0.3867, 0.3457], ["O", 0.906, 0.6176, 0.3409], ["Ti", 0.7858, 0.6731, 0.4909], ["Be", 0.5759, 0.9473, 0.3679], ["O", 0.0345, 0.737, 0.6303], ["O", 0.033, 0.9878, 0.5831], ["O", 0.9231, 0.6724, 0.7256], ["Be", 0.174, 0.5406, 0.6071], ["O", 0.7526, 0.2111, 0.231], ["O", 0.6454, 0.0943, 0.331], ["Ti", 0.6238, 0.332, 0.4842], ["O", 0.9615, 0.534, 0.4356], ["O", 0.8325, 0.0242, 0.2911], ["Be", 0.8175, 0.9874, 0.3577], ["O", 0.1641, 0.6008, 0.2858], ["Be", 0.776, 0.538, 0.7196], ["O", 0.9585, 0.2041, 0.8664], ["Ti", 0.1051, 0.9371, 0.7721], ["O", 0.3318, 0.7694, 0.6761], ["Ti", 0.6018, 0.2787, 0.6687], ["O", 0.4376, 0.9338, 0.7726], ["Ti", 0.8326, 0.2792, 0.7447], ["O", 0.1834, 0.4838, 0.3619], ["O", 0.7571, 0.2279, 0.6745], ["O", 0.6587, 0.583, 0.7164], ["O", 0.9812, 0.4667, 0.7671], ["O", 0.7752, 0.0476, 0.7323], ["O", 0.4277, 0.6455, 0.3883], ["O", 0.6188, 0.6903, 0.458], ["O", 0.8647, 0.0542, 0.6398], ["O", 0.4907, 0.1687, 0.7249], ["O", 0.6764, 0.6582, 0.3523], ["O", 0.032, 0.5206, 0.5826], ["O", 0.8087, 0.7676, 0.6437], ["O", 0.1616, 0.2333, 0.3644], ["O", 0.9647, 0.9447, 0.8925], ["Be", 0.3772, 0.0294, 0.7553], ["O", 0.7377, 0.2789, 0.4331], ["Ti", 0.2875, 0.3856, 0.6574], ["O", 0.1709, 0.4119, 0.8322], ["Be", 0.7309, 0.0674, 0.6658], ["O", 0.2663, 0.025, 0.6339], ["Ti", 0.8207, 0.187, 0.2945], ["Be", 0.9451, 0.7815, 0.6766], ["Ti", 0.6243, 0.561, 0.6385], ["O", 0.9667, 0.7101, 0.521], ["O", 0.2624, 0.1263, 0.5321], ["O", 0.1722, 0.6588, 0.4938], ["Be", 0.4394, 0.6266, 0.4566], ["O", 0.7093, 0.5055, 0.4485], ["Ti", 0.9727, 0.0952, 0.7085], ["Be", 0.4813, 0.0355, 0.3265], ["Be", 0.0654, 0.4366, 0.3136], ["Be", 0.6008, 0.2606, 0.7771], ["O", 0.5874, 0.942, 0.6505], ["O", 0.9851, 0.0223, 0.7822], ["Ti", 0.393, 0.0717, 0.5646], ["Ti", 0.515, 0.5901, 0.757], ["O", 0.6708, 0.8861, 0.3838], ["O", 0.6351, 0.8185, 0.5728], ["O", 0.4453, 0.7561, 0.491], ["Ti", 0.8879, 0.5754, 0.5864], ["Ti", 0.8973, 0.0297, 0.8482], ["O", 0.809, 0.42, 0.5316], ["Ti", 0.0699, 0.9738, 0.5047], ["O", 0.6842, 0.1738, 0.7925], ["O", 0.1881, 0.8524, 0.7237], ["O", 0.843, 0.8717, 0.5131], ["O", 0.7248, 0.0436, 0.4954], ["Ti", 0.2235, 0.8433, 0.6444], ["O", 0.205, 0.9325, 0.4628], ["O", 0.5211, 0.7691, 0.7551], ["Ti", 0.816, 0.4424, 0.3773], ["H", 0.1331, 0.6484, 0.2615], ["H", 0.8118, 0.2716, 0.202], ["H", 0.8777, 0.7708, 0.2422], ["H", 0.1736, 0.0785, 0.2777], ["H", 0.5315, 0.4007, 0.8236], ["H", 0.4185, 0.2337, 0.8209], ["H", 0.05, 0.9797, 0.9138], ["H", 0.0527, 0.2962, 0.8558]]}, "structure_after_r2scan": {"lattice_angstrom": [[10.97, 0.0, 0.0], [-5.485, 9.5, 0.0], [0.0, 0.0, 24.183]], "sites_fractional": [["W", 0.1691, 0.6745, 0.0621], ["S", 0.8361, 0.3417, 0.9966], ["S", 0.8378, 0.3439, 0.1244], ["W", 0.3364, 0.008, 0.0626], ["S", 0.0031, 0.6764, 0.9971], ["S", 0.0022, 0.674, 0.1272], ["W", 0.1688, 0.1747, 0.063], ["S", 0.8332, 0.8392, 0.999], ["S", 0.8353, 0.841, 0.1282], ["W", 0.3357, 0.508, 0.0625], ["S", 0.0025, 0.1732, 0.9976], ["S", 0.0022, 0.1756, 0.1277], ["W", 0.5027, 0.8411, 0.0625], ["S", 0.1703, 0.5086, 0.9969], ["S", 0.1685, 0.5076, 0.1271], ["W", 0.5023, 0.3408, 0.0625], ["S", 0.1691, 0.0081, 0.9983], ["S", 0.1696, 0.0079, 0.1277], ["W", 0.6678, 0.6736, 0.0634], ["S", 0.3353, 0.3409, 0.9978], ["S", 0.336, 0.3414, 0.1276], ["W", 0.8355, 0.0079, 0.063], ["S", 0.5026, 0.6744, 0.9978], ["S", 0.5013, 0.6744, 0.1279], ["W", 0.6688, 0.1741, 0.0618], ["S", 0.3363, 0.8414, 0.9975], ["S", 0.3355, 0.8408, 0.1273], ["W", 0.8359, 0.5096, 0.0614], ["S", 0.502, 0.1744, 0.9973], ["S", 0.5034, 0.1744, 0.1273], ["W", 0.002, 0.841, 0.0629], ["S", 0.6676, 0.5083, 0.9974], ["S", 0.6694, 0.5069, 0.1275], ["W", 0.0039, 0.3415, 0.0614], ["S", 0.6695, 0.0072, 0.9973], ["S", 0.6686, 0.0084, 0.1273], ["O", 0.3303, 0.8794, 0.5693], ["Be", 0.1326, 0.0458, 0.6393], ["Ti", 0.2933, 0.4122, 0.3852], ["O", 0.7027, 0.9399, 0.8402], ["Ti", 0.8323, 0.185, 0.4494], ["Be", 0.0314, 0.1047, 0.3951], ["Be", 0.5907, 0.4935, 0.343], ["Ti", 0.0696, 0.6666, 0.7652], ["Be", 0.5991, 0.7204, 0.3876], ["Ti", 0.6213, 0.9635, 0.78], ["O", 0.9904, 0.3121, 0.4876], ["O", 0.4921, 0.3743, 0.6491], ["O", 0.065, 0.0932, 0.4586], ["O", 0.4641, 0.2572, 0.4301], ["O", 0.512, 0.3617, 0.5327], ["O", 0.0998, 0.0996, 0.2655], ["O", 0.0312, 0.2957, 0.2814], ["O", 0.5445, 0.1709, 0.607], ["Ti", 0.3357, 0.3182, 0.5179], ["O", 0.2924, 0.3754, 0.5777], ["O", 0.1762, 0.4556, 0.6575], ["O", 0.1545, 0.1921, 0.6667], ["O", 0.2353, 0.6522, 0.7676], ["O", 0.7212, 0.5999, 0.5601], ["Be", 0.3758, 0.7793, 0.7431], ["O", 0.4293, 0.8625, 0.3198], ["O", 0.7633, 0.4865, 0.6453], ["O", 0.9521, 0.9575, 0.3577], ["O", 0.4811, 0.9639, 0.4153], ["O", 0.1972, 0.7523, 0.3846], ["O", 0.8984, 0.3717, 0.3343], ["O", 0.498, 0.1183, 0.4997], ["O", 0.5219, 0.3014, 0.8227], ["Ti", 0.9927, 0.4712, 0.5045], ["Be", 0.4767, 0.2714, 0.3633], ["Be", 0.1096, 0.2233, 0.3005], ["Ti", 0.3907, 0.051, 0.4297], ["O", 0.0304, 0.9465, 0.6916], ["O", 0.544, 0.546, 0.8191], ["O", 0.7233, 0.3854, 0.7412], ["O", 0.3122, 0.6479, 0.5806], ["O", 0.0675, 0.7837, 0.8164], ["Ti", 0.1638, 0.4503, 0.765], ["O", 0.4035, 0.1056, 0.3491], ["Be", 0.3139, 0.7338, 0.5291], ["Ti", 0.8367, 0.9017, 0.5941], ["O", 0.8943, 0.1339, 0.3892], ["O", 0.9118, 0.8209, 0.2743], ["O", 0.4892, 0.6123, 0.6487], ["Ti", 0.4714, 0.7682, 0.6285], ["Ti", 0.8708, 0.7529, 0.3525], ["O", 0.0097, 0.2646, 0.7363], ["O", 0.3381, 0.4473, 0.461], ["Be", 0.948, 0.9776, 0.2862], ["O", 0.2737, 0.0649, 0.7871], ["Ti", 0.0891, 0.7276, 0.4458], ["O", 0.93, 0.7696, 0.4288], ["O", 0.3325, 0.4455, 0.7344], ["Ti", 0.2945, 0.6922, 0.3463], ["O", 0.4304, 0.3994, 0.3455], ["Ti", 0.6385, 0.8492, 0.4978], ["O", 0.6397, 0.3835, 0.3439], ["O", 0.9067, 0.616, 0.3409], ["Ti", 0.783, 0.6678, 0.4883], ["Be", 0.5732, 0.9436, 0.3679], ["O", 0.033, 0.7337, 0.6291], ["O", 0.033, 0.9866, 0.582], ["O", 0.9215, 0.6705, 0.7243], ["Be", 0.1728, 0.5372, 0.6068], ["O", 0.7481, 0.213, 0.2335], ["O", 0.6444, 0.0906, 0.3323], ["Ti", 0.6195, 0.3256, 0.4838], ["O", 0.9606, 0.5306, 0.4351], ["O", 0.8295, 0.0202, 0.29], ["Be", 0.8149, 0.9839, 0.3561], ["O", 0.1589, 0.5974, 0.2853], ["Be", 0.7749, 0.5372, 0.7183], ["O", 0.956, 0.2027, 0.8627], ["Ti", 0.1045, 0.9348, 0.7704], ["O", 0.3311, 0.7671, 0.675], ["Ti", 0.6034, 0.2797, 0.6676], ["O", 0.4358, 0.9327, 0.7711], ["Ti", 0.8334, 0.2784, 0.744], ["O", 0.1816, 0.4805, 0.3611], ["O", 0.7579, 0.2272, 0.6736], ["O", 0.6569, 0.5809, 0.7151], ["O", 0.9818, 0.4651, 0.7652], ["O", 0.7752, 0.0457, 0.7314], ["O", 0.4271, 0.6413, 0.3872], ["O", 0.6176, 0.6862, 0.4572], ["O", 0.8642, 0.0517, 0.6393], ["O", 0.4927, 0.1703, 0.7243], ["O", 0.6755, 0.6542, 0.3515], ["O", 0.0305, 0.5164, 0.5823], ["O", 0.8087, 0.7643, 0.6419], ["O", 0.1608, 0.2308, 0.3628], ["O", 0.9664, 0.9452, 0.8917], ["Be", 0.382, 0.034, 0.7554], ["O", 0.735, 0.2755, 0.4318], ["Ti", 0.2883, 0.383, 0.6571], ["O", 0.1721, 0.4103, 0.8306], ["Be", 0.7318, 0.0665, 0.6654], ["O", 0.2651, 0.0224, 0.6328], ["Ti", 0.8203, 0.1851, 0.2951], ["Be", 0.9438, 0.7789, 0.6753], ["Ti", 0.6238, 0.56, 0.636], ["O", 0.9636, 0.7033, 0.5203], ["O", 0.2618, 0.1241, 0.5307], ["O", 0.1707, 0.6556, 0.4936], ["Be", 0.4381, 0.6226, 0.4555], ["O", 0.7091, 0.5013, 0.4469], ["Ti", 0.9726, 0.0932, 0.7082], ["Be", 0.4813, 0.0325, 0.3251], ["Be", 0.063, 0.4341, 0.3131], ["Be", 0.6028, 0.2617, 0.7761], ["O", 0.5872, 0.9421, 0.6504], ["O", 0.9845, 0.0197, 0.7811], ["Ti", 0.3916, 0.0698, 0.5647], ["Ti", 0.5171, 0.5913, 0.7565], ["O", 0.6692, 0.8827, 0.3832], ["O", 0.6354, 0.8196, 0.5718], ["O", 0.444, 0.7508, 0.4903], ["Ti", 0.8889, 0.5747, 0.5851], ["Ti", 0.8963, 0.027, 0.8474], ["O", 0.8072, 0.416, 0.5307], ["Ti", 0.0667, 0.972, 0.5031], ["O", 0.6841, 0.1734, 0.7916], ["O", 0.1829, 0.8459, 0.7219], ["O", 0.8428, 0.8693, 0.5121], ["O", 0.7242, 0.0406, 0.4933], ["Ti", 0.223, 0.8399, 0.6437], ["O", 0.2013, 0.9292, 0.4621], ["O", 0.5213, 0.7693, 0.7532], ["Ti", 0.8133, 0.4398, 0.3771], ["H", 0.1228, 0.6455, 0.2634], ["H", 0.8055, 0.2842, 0.2064], ["H", 0.878, 0.7672, 0.2408], ["H", 0.1709, 0.075, 0.2733], ["H", 0.5356, 0.4013, 0.8237], ["H", 0.4206, 0.2366, 0.8209], ["H", 0.0505, 0.9771, 0.9136], ["H", 0.0512, 0.2941, 0.8538]]}, "definitions": "The barrier for holes is the channel's valence edge less the insulator's, and that for electrons is the insulator's conduction edge less the channel's. By our own rule, the glass's valence edge passes over one filled level for every 20 anions, which in oxides usually puts it 0.2 to 0.7 eV under the highest, and with nitrogen can put it further. Its conduction edge passes over up to as many empty levels that are spread over fewer than ten atoms.", "run_times": ["r²SCAN and HSE06 on the channel in our DFT code, 2 runs (3 to 12 atoms): 22 to 28 s each on 16 vCPUs (AMD EPYC, Intel Xeon).", "melt, quench and vibrations of the glass with PET-MAD, 6 runs (117 atoms): 2,431 to 4,009 s each on 4 vCPUs (AMD EPYC).", "r²SCAN relaxation of the glass in our DFT code, 6 runs (117 atoms): 171 to 417 s each on 16 vCPUs (AMD EPYC).", "levels of the glass in our DFT code, once with HSE06 and twice with dielectric-dependent PBE0, 6 runs (117 atoms): 434 to 1,098 s each on 16 vCPUs (AMD EPYC, Intel Xeon).", "melt and quench of the film with PET-MAD, 16 runs (142 atoms): 2,211 to 3,028 s each on 4 vCPUs (AMD EPYC).", "relaxation of the sheet on the film with PET-MAD and D3, 16 runs (178 atoms): 366 to 1,260 s each on 4 vCPUs (AMD EPYC, Intel Xeon).", "r²SCAN+rVV10 relaxation of the stack in our DFT code, 16 runs (178 atoms): 61 to 103 s each on 16 vCPUs (AMD EPYC, Intel Xeon)."]}